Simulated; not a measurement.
{"material": "amorphous SiO₂/largely crystalline HfO₂ with an oxide layer of 50% B and 50% Ra", "family": "dipole layers between amorphous silica and largely crystalline hafnia", "design": {"dopant": "Ra", "codopant": "B", "share": 50}, "added_cations_1e14_per_cm2": {"B": 3.63, "Ra": 3.63}, "method": "Learned potentials made this structure. NEP89 quenched the two films, and PET-MAD relaxed them, and then, with every mass set to 25 u, melted the middle of the stack at 5000 K, held it at 3200 K for 4.5 ps, cooled it to 1400 K in 9 ps and then to 100 K, and relaxed it. r²SCAN at 500 eV (PAW, Γ point, dipole correction) then relaxed it for up to 12 steps, towards 0.12 eV/Å. Atoms tagged 0 stayed where the potentials put them, and those tagged 2 moved as one body. The undoped stacks' and crystalline oxides' values were calculated beforehand in the DFT code, with the same PAW files. A threshold shift is the vacuum step of a blank, which is the same stack with a layer of HfO₂, less this stack's.", "check_against_measurements": "This method missed its check: for six elements, differences between mean shifts were 0.32 V off, where 0.25 was allowed and predicting no change gives 0.44. That supports a large change's direction, and not its size. The other quantities are unchecked. No measured shift was compared for B. No measured shift was compared for Ra.", "limits": "There is no silicon channel, gate metal or fixed charge, and the layer was put at the interface by hand. The potentials have no explicit long-range electrostatics. PET-MAD's energies favour large dipoles more than r²SCAN's do, so it probably exaggerates differences between layers. The slab's free faces can set its gap. The melt's height is fixed by an assumed volume for each oxide, which the added thickness mostly repeats.", "note": "This is one small glass. Its step scatters from glass to glass by 0.6 to 1.2 V, depending on the layer, so only the mean of many is a prediction. A state's shares are as the DFT code divides it among the atoms, and another division would give other shares.", "zero_of_the_shifts": "The blank only adds HfO₂ to HfO₂, which should shift nothing, yet its vacuum step lies 0.26 ± 0.05 V from that of the stack with no layer, for an unknown cause. So the zero of these shifts is unsure by about that much, and those from the blank were mostly more negative than the measured ones.", "threshold_shift_of_all_cells_V": {"mean": -0.933, "standard_error": 0.08, "cells": 128, "mean_from_the_stack_with_no_layer": -0.669}, "r2SCAN": {"vacuum_step_hafnia_less_silica_eV": -0.911, "slab_gap_eV": 4.096, "highest_filled_state_shares": {"O": 0.93, "Si": 0.0, "Hf": 0.02, "Ra": 0.02, "B": 0.03}, "lowest_empty_state_shares": {"O": 0.52, "Si": 0.03, "Hf": 0.13, "Ra": 0.27, "B": 0.05}, "threshold_shift_V": -0.087, "largest_force_left_eV_per_angstrom": 0.297, "dopants": {"B": {"effective_coordination_number": 2.6, "oxygen_bond_angstrom": 1.341, "share_of_its_oxygens_on_Si": 0.18, "share_of_its_oxygens_on_Hf": 0.45}, "Ra": {"effective_coordination_number": 4.97, "oxygen_bond_angstrom": 2.772, "share_of_its_oxygens_on_Si": 0.27, "share_of_its_oxygens_on_Hf": 0.47}}, "Si_O_Si_bridges": 46, "oxygens_on_one_Si": 4, "O_O_bonds": 0}, "structure_from_the_learned_potentials": {"cell_angstrom": [10.5, 10.5, 30.0], "elements": "O O Si Si Si Si O Si O O O Si O O O O O O O O Si Si Si Si O O O O O O O Si O O O O O O Si O Si O O O Si Si Si Si O O Si Si Si O O O Si O O O O O O Si Si Si O O O O O O Hf O O O Hf O Hf O O Hf Hf O Hf O O O O Hf O Hf Hf O O O O O O O O O O O O O O O O Hf O O Hf Hf O Hf O O O O Hf Hf Hf O Hf Hf Hf Hf O O O O O O Hf O O O O Hf Hf O O Hf Ra O O B Ra O B O Ra O B O B Ra O O O O", "tags": "010000111110011101010010010000100010011011011011111011111011000100110000112111222221222122211122112221212111111212222112121212211211222112112121111111111111111111", "positions_angstrom": [[1.488, 1.186, 7.225], [3.762, 1.51, 10.215], [5.208, 3.607, 6.569], [2.001, 6.512, 8.79], [0.108, 1.765, 7.92], [2.524, 10.424, 6.999], [0.324, 3.681, 11.384], [8.205, 0.929, 12.259], [3.244, 3.206, 12.417], [3.909, 0.635, 12.681], [7.078, 2.092, 12.254], [10.142, 4.735, 8.219], [2.964, 9.984, 8.518], [10.0, 8.664, 10.36], [4.419, 9.538, 10.575], [7.923, 8.143, 13.483], [0.076, 7.246, 5.426], [9.591, 4.166, 17.102], [6.92, 10.474, 6.438], [5.971, 9.446, 12.591], [5.449, 0.636, 6.772], [6.545, 5.991, 6.711], [4.824, 5.628, 11.914], [3.738, 6.014, 6.434], [5.057, 3.62, 8.186], [6.611, 3.759, 10.197], [7.717, 6.801, 5.955], [5.443, 2.107, 6.092], [2.614, 6.814, 5.602], [1.752, 9.341, 6.067], [1.866, 7.228, 10.217], [5.653, 4.68, 9.249], [9.348, 0.839, 7.41], [1.266, 7.563, 7.794], [7.507, 8.016, 10.837], [9.539, 5.99, 7.399], [3.376, 6.123, 8.019], [3.56, 8.623, 13.062], [9.602, 4.719, 11.06], [9.103, 8.836, 6.54], [4.426, 9.696, 12.201], [0.136, 1.722, 9.553], [10.342, 3.314, 7.439], [9.672, 1.59, 12.165], [6.909, 3.643, 11.787], [9.23, 7.217, 6.355], [3.2, 1.801, 11.746], [6.802, 8.089, 12.289], [4.687, 5.45, 10.307], [9.185, 4.505, 9.512], [0.324, 2.062, 11.13], [4.172, 0.146, 9.397], [2.539, 7.357, 13.098], [8.332, 4.431, 12.032], [10.131, 6.214, 11.337], [1.154, 7.996, 12.442], [0.486, 7.554, 11.039], [7.96, 9.428, 8.635], [1.616, 1.307, 11.699], [8.11, 0.02, 10.938], [6.523, 4.466, 6.143], [3.907, 4.44, 6.006], [3.986, 0.092, 6.252], [8.435, 9.154, 10.147], [1.427, 7.761, 6.177], [8.323, 10.082, 7.208], [5.666, 4.373, 12.534], [3.346, 6.073, 12.423], [5.176, 6.732, 6.244], [1.083, 5.178, 8.83], [6.45, 5.825, 8.362], [5.37, 0.556, 8.391], [7.548, 1.897, 20.457], [4.096, 5.843, 18.941], [7.545, 4.315, 22.752], [0.498, 0.311, 18.948], [5.859, 9.72, 19.384], [4.101, 3.303, 18.89], [7.546, 8.096, 24.131], [0.55, 6.849, 22.55], [4.045, 4.32, 22.762], [5.796, 5.431, 23.035], [4.043, 8.098, 24.137], [9.289, 8.275, 20.761], [5.796, 0.187, 23.044], [0.545, 4.32, 22.761], [9.295, 1.55, 24.524], [5.791, 2.99, 20.703], [2.294, 1.554, 24.531], [4.045, 2.85, 24.155], [5.795, 1.552, 24.522], [0.536, 7.105, 20.504], [7.551, 7.087, 20.425], [2.22, 3.0, 20.503], [2.295, 9.247, 24.568], [2.295, 3.999, 24.574], [0.099, 8.215, 18.594], [4.162, 0.526, 18.95], [9.292, 3.995, 24.573], [0.548, 9.574, 22.752], [4.037, 1.601, 22.568], [7.521, 8.511, 18.87], [2.294, 6.804, 24.515], [4.259, 8.521, 18.838], [7.544, 1.597, 22.566], [7.609, 5.791, 18.847], [9.33, 5.707, 20.835], [5.832, 5.715, 20.848], [0.542, 2.397, 16.253], [5.799, 4.431, 19.198], [0.278, 6.963, 16.55], [4.033, 6.85, 22.551], [9.212, 9.705, 19.335], [0.547, 8.097, 24.136], [5.797, 9.243, 24.563], [2.295, 0.193, 23.049], [7.545, 9.57, 22.745], [2.217, 8.271, 20.316], [7.505, 3.28, 18.908], [4.043, 9.574, 22.752], [2.479, 9.823, 18.964], [0.545, 2.85, 24.156], [4.004, 1.921, 20.444], [9.296, 6.8, 24.503], [0.6, 1.791, 20.404], [9.295, 5.43, 23.035], [2.295, 5.437, 23.04], [4.032, 7.149, 20.447], [5.826, 0.476, 20.94], [5.798, 3.996, 24.574], [7.564, 0.486, 18.975], [2.313, 0.498, 20.859], [5.793, 6.803, 24.502], [0.547, 1.602, 22.569], [7.545, 2.848, 24.152], [2.241, 5.76, 20.81], [9.283, 0.458, 20.922], [9.294, 9.24, 24.561], [0.493, 5.939, 18.763], [9.188, 4.415, 19.137], [9.297, 0.187, 23.044], [5.824, 8.248, 20.779], [7.543, 6.843, 22.548], [2.432, 4.482, 18.915], [8.44, 6.439, 15.8], [8.25, 0.062, 13.624], [2.315, 9.433, 17.074], [0.092, 3.211, 17.207], [0.72, 10.369, 15.37], [9.37, 2.953, 20.569], [6.404, 4.168, 16.011], [8.87, 9.125, 15.408], [1.814, 4.078, 14.46], [2.426, 4.789, 17.012], [0.297, 7.048, 17.846], [5.704, 4.558, 17.002], [8.336, 9.306, 14.216], [3.591, 7.119, 16.567], [7.163, 4.024, 15.038], [5.807, 6.849, 12.383], [2.132, 6.815, 14.518], [0.557, 3.183, 18.598]]}, "structure_after_r2SCAN": {"cell_angstrom": [10.5, 10.5, 30.0], "elements": "O O Si Si Si Si O Si O O O Si O O O O O O O O Si Si Si Si O O O O O O O Si O O O O O O Si O Si O O O Si Si Si Si O O Si Si Si O O O Si O O O O O O Si Si Si O O O O O O Hf O O O Hf O Hf O O Hf Hf O Hf O O O O Hf O Hf Hf O O O O O O O O O O O O O O O O Hf O O Hf Hf O Hf O O O O Hf Hf Hf O Hf Hf Hf Hf O O O O O O Hf O O O O Hf Hf O O Hf Ra O O B Ra O B O Ra O B O B Ra O O O O", "tags": "010000111110011101010010010000100010011011011011111011111011000100110000112111222221222122211122112221212111111212222112121212211211222112112121111111111111111111", "positions_angstrom": [[1.488, 1.186, 7.225], [3.74, 1.539, 10.116], [5.208, 3.607, 6.569], [2.001, 6.512, 8.79], [0.108, 1.765, 7.92], [2.524, 10.424, 6.999], [0.349, 3.712, 11.348], [8.257, 0.915, 12.265], [3.369, 3.37, 12.194], [4.068, 0.798, 12.575], [7.114, 2.07, 12.239], [10.142, 4.735, 8.219], [2.964, 9.984, 8.518], [10.007, 8.677, 10.407], [4.532, 9.578, 10.544], [7.896, 8.077, 13.518], [0.076, 7.246, 5.426], [10.402, 3.944, 16.87], [6.92, 10.474, 6.438], [5.989, 9.463, 12.64], [5.449, 0.636, 6.772], [6.545, 5.991, 6.711], [4.819, 5.606, 11.92], [3.738, 6.014, 6.434], [5.057, 3.62, 8.186], [6.592, 3.753, 10.212], [7.717, 6.801, 5.955], [5.443, 2.107, 6.092], [2.614, 6.814, 5.602], [1.752, 9.341, 6.067], [1.857, 7.239, 10.215], [5.653, 4.68, 9.249], [9.348, 0.839, 7.41], [1.266, 7.563, 7.794], [7.498, 8.039, 10.856], [9.539, 5.99, 7.399], [3.376, 6.123, 8.019], [3.483, 8.799, 12.867], [9.604, 4.713, 11.034], [9.103, 8.836, 6.54], [4.499, 9.814, 12.154], [0.172, 1.725, 9.546], [10.342, 3.314, 7.439], [9.708, 1.591, 12.112], [6.93, 3.623, 11.802], [9.23, 7.217, 6.355], [3.272, 1.914, 11.648], [6.795, 8.091, 12.314], [4.699, 5.459, 10.308], [9.168, 4.498, 9.49], [0.369, 2.091, 11.124], [4.172, 0.146, 9.397], [2.642, 7.436, 13.104], [8.351, 4.417, 12.009], [10.088, 6.222, 11.294], [1.137, 7.857, 12.523], [0.488, 7.542, 11.069], [7.96, 9.428, 8.635], [1.697, 1.41, 11.704], [8.119, 0.043, 10.913], [6.523, 4.466, 6.143], [3.907, 4.44, 6.006], [3.986, 0.092, 6.252], [8.438, 9.165, 10.159], [1.427, 7.761, 6.177], [8.323, 10.082, 7.208], [5.738, 4.415, 12.58], [3.352, 6.103, 12.431], [5.176, 6.732, 6.244], [1.083, 5.178, 8.83], [6.45, 5.825, 8.362], [5.37, 0.556, 8.391], [8.41, 1.794, 20.232], [4.958, 5.715, 18.727], [8.42, 4.238, 22.532], [1.374, 0.165, 18.746], [6.73, 9.602, 19.172], [4.971, 3.175, 18.639], [8.42, 8.019, 23.911], [1.425, 6.772, 22.33], [4.92, 4.244, 22.542], [6.67, 5.354, 22.816], [4.918, 8.022, 23.917], [10.16, 8.175, 20.578], [6.67, 0.11, 22.824], [1.42, 4.243, 22.542], [10.17, 1.473, 24.304], [6.644, 2.895, 20.487], [3.169, 1.478, 24.311], [4.92, 2.774, 23.935], [6.67, 1.475, 24.302], [1.41, 6.984, 20.281], [8.427, 6.98, 20.206], [3.093, 2.886, 20.268], [3.17, 9.17, 24.348], [3.17, 3.922, 24.355], [0.97, 8.095, 18.418], [5.029, 0.399, 18.736], [10.166, 3.918, 24.353], [1.423, 9.497, 22.532], [4.912, 1.524, 22.348], [8.399, 8.388, 18.664], [3.168, 6.727, 24.295], [5.15, 8.383, 18.617], [8.418, 1.52, 22.346], [8.472, 5.679, 18.62], [10.188, 5.603, 20.625], [6.708, 5.622, 20.626], [1.321, 2.134, 16.088], [6.654, 4.323, 18.99], [0.58, 6.842, 16.425], [4.908, 6.773, 22.331], [10.087, 9.59, 19.151], [1.422, 8.02, 23.916], [6.672, 9.166, 24.343], [3.17, 0.116, 22.829], [8.42, 9.493, 22.525], [3.097, 8.149, 20.106], [8.35, 3.167, 18.691], [4.918, 9.497, 22.532], [3.358, 9.672, 18.73], [1.42, 2.773, 23.936], [4.868, 1.801, 20.213], [10.171, 6.723, 24.283], [1.473, 1.672, 20.171], [10.17, 5.354, 22.815], [3.17, 5.36, 22.82], [4.909, 7.043, 20.21], [6.694, 0.382, 20.718], [6.673, 3.92, 24.354], [8.444, 0.368, 18.778], [3.188, 0.398, 20.655], [6.668, 6.726, 24.282], [1.422, 1.525, 22.349], [8.42, 2.771, 23.932], [3.095, 5.646, 20.582], [10.16, 0.369, 20.712], [10.169, 9.163, 24.341], [1.282, 5.809, 18.542], [10.056, 4.292, 18.902], [10.171, 0.11, 22.825], [6.698, 8.154, 20.575], [8.418, 6.766, 22.328], [3.302, 4.364, 18.682], [8.804, 6.291, 15.716], [8.328, -0.022, 13.575], [3.178, 9.188, 16.898], [0.874, 2.958, 17.016], [1.261, 9.866, 15.358], [10.234, 2.853, 20.341], [7.039, 3.821, 15.836], [9.182, 8.993, 15.253], [2.094, 4.186, 14.473], [3.238, 4.734, 16.798], [0.943, 6.912, 17.666], [6.608, 4.568, 16.784], [8.492, 9.227, 14.159], [4.551, 6.994, 16.285], [7.599, 3.363, 14.839], [5.762, 6.876, 12.395], [2.529, 7.117, 14.634], [1.4, 3.024, 18.386]]}, "run_times": ["melt and quench of 2 cells with the learned potential PET-MAD, 64 runs (162 atoms): 3,363 to 5,382 s each on 4 vCPUs (AMD EPYC).", "r²SCAN relaxation, 128 runs (162 atoms): 277 to 1,927 s each on 16 vCPUs (AMD EPYC, Intel Xeon).", "HSE06 single point, 4 runs (162 atoms): 402 to 919 s each on 16 vCPUs (AMD EPYC, Intel Xeon)."]}